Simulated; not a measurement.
{"property": "XPS core-level shifts at a defect", "host": "Hf₀.₅Zr₀.₅O₂ in hafnia's polar orthorhombic form, with Hf and Zr in alternate (001) planes", "formula": "HfZrO4", "space_group": "Pc", "defect": "F on a site of O next to Ga on a site of Hf", "symbol": "F_O–Ga_Hf(0)", "charge": 0, "series": ["Core-level shifts of F in Hf₀.₅Zr₀.₅O₂ in hafnia's polar orthorhombic form, with Hf and Zr in alternate (001) planes", "Core-level shifts of Ga in Hf₀.₅Zr₀.₅O₂ in hafnia's polar orthorhombic form, with Hf and Zr in alternate (001) planes", "Core-level shifts of the host's atoms around a guest on a site of O next to Ga on a site of Hf in Hf₀.₅Zr₀.₅O₂ in hafnia's polar orthorhombic form, with Hf and Zr in alternate (001) planes"], "method": "Every value is calculated by DFT, and not measured, in the plane-wave PAW program VASP 6.6.1. The cell has 144 sites, on a lattice from r²SCAN in our DFT code, with one mean-value k-point, a cutoff of 410 eV, a finer grid for the density than usual and the PAW files F, Ga_d_GW, Hf_sv_GW, O and Zr_sv. The start is the lowest state of this charge in an earlier search of many sites, shapes and spins, in r²SCAN and HSE06. Its relaxation is in the meta-GGA r²SCAN, as a closed shell. That state's bonds, charges and core levels are used to choose at most three atoms, within 5.5 Å of the defect. On that structure, r²SCAN, the screened hybrid HSE06 and the GGA PBEsol give each one's binding energy as the difference of two total energies (ΔSCF), without and with a whole core hole. Its electron leaves the cell, the valence electrons relax, and the atoms and the other core electrons are held. The hole has no spin, and there is no spin–orbit coupling. Such an energy holds a constant of the PAW file, so only its shift is given, from a reference in the same supercell. Our own code aligns each cell with the perfect one by its far atoms' core levels, and takes out the potential of a charged defect's images, as Kumagai and Oba's point charges (Phys. Rev. B 89, 195205) in the crystal's calculated static permittivity. Bader charges are from critic2, with the smooth valence density summed in the whole density's basins, so they can differ from all-electron ones. The warm-ups start from neutral atoms' density, which in a charged cell draws a harmless warning from VASP's mixer (BRMIX).", "definitions": "A positive shift is to a higher binding energy. It's that between two peaks of one sample, with one Fermi level, in the limit of few defects. A defect that moves the Fermi level also moves all the peaks together, which isn't counted. A charged defect's own potential is counted, with no screening by free carriers or by a nearby defect of the other sign. The initial-state part is from the Kohn–Sham core level in the ground state, and the screening part is the rest, which is negative where the electrons screen the hole better than at the reference. The final state is the one that an SCF with a closed shell reached, and there are no satellites, widths or intensities. Few atoms lie beside a dilute defect, so a shift doesn't show that its peak could be seen. A small v is a vacancy.", "lab_check": "This method missed its lab check, whose mark was a mean miss of 25%. On 36 shifts of a host's atom with one or two known bonds changed, r²SCAN's mean miss was 0.63 eV, or 56% of the measured shifts' mean size (59% in HSE06 and 52% in PBEsol). Of the 34 that were measured at 0.3 eV or more, it gave 33 the right sign and 1 almost no shift, but it gave the smaller shift of Si–H in silicon the wrong sign. All are lines of O, C, Si, Ge or As, so no metal's line was checked, and none was measured at a lone defect in a bulk crystal. They are of the same bond at a surface, at an interface or in a film, where its strain, screening and charge differ. Our shift was too large in 13 of the 14 where our defect was charged (mostly O–H), and too small in 15 of the 22 where it was neutral. On 6 shifts between two forms of a guest, mostly in heavily doped or implanted samples, r²SCAN's mean miss was 2.55 eV (89%), with every sign right. Most of that miss is from two shifts in SiO₂ between forms of opposite charge, which it made about 2.5 times too large.", "known_error": "In our tests in r²SCAN, a cell about twice as large moved 35 shifts at 16 charged defects by a mean 0.02 eV (1.5% of their mean size) and at most 0.08, and 12 shifts at 6 neutral ones by a mean 0.04 eV (6%) and at most 0.15, at a deep defect in silicon. A cutoff of 600 eV with harder PAW files for the light elements moved 20 shifts by a mean 0.01 eV (0.7%). Like atoms' core levels in the perfect cells differ by up to 0.04 eV, and mostly by under 0.01, so a shift of under 0.1 eV means little. Searching 61 defects again, with three times the random moves, found a lower state at 7 of their 183 stable charges (4%).", "notes": ["In our tests on a few gas molecules, this PAW file for Hf, with its frozen core, made Hf 4f shifts from the HfO₂ molecule's line about 0.3 eV (19%) larger than all-electron ΔSCF's in PySCF."], "lines": [{"line": "F 1s", "atom": "F1", "which": "the defect's own F", "neighbours_in_r²SCAN": "1 Hf at 2.07 Å, 1 Zr at 2.21 Å, 1 Ga at 2.42 Å and 3 O at 2.47 to 2.66 Å", "Bader_charge_in_r²SCAN_e": -0.8, "against": "the line of F_O(+1) in the same crystal", "shift_eV": {"r²SCAN": -0.61, "HSE06": -0.62, "PBEsol": -0.59}, "agreement_between_methods": "The three methods agree on the sign. They span 0.03 eV, or 5% of their mean size.", "parts_in_r²SCAN_eV": {"initial_state": -0.58, "screening": -0.03}, "alignment_and_images_included_in_r²SCAN_eV": -0.21, "reference_sites_in_r²SCAN": [{"neighbours": "2 Hf at 2.14 to 2.28 Å, 1 Zr at 2.32 Å and 5 O at 2.49 to 2.74 Å", "Bader_charge_e": -0.81}]}, {"line": "Ga 2p", "atom": "Ga2", "which": "the defect's own Ga", "neighbours_in_r²SCAN": "6 O at 1.91 to 2.44 Å and 1 F at 2.42 Å", "Bader_charge_in_r²SCAN_e": 1.98, "against": "the line of Ga_Hf(-1) in the same crystal", "shift_eV": {"r²SCAN": 0.31, "HSE06": 0.31, "PBEsol": 0.3}, "agreement_between_methods": "The three methods agree on the sign. They span 0.01 eV, or 3% of their mean size.", "parts_in_r²SCAN_eV": {"initial_state": 0.29, "screening": 0.02}, "alignment_and_images_included_in_r²SCAN_eV": 0.14, "reference_sites_in_r²SCAN": [{"neighbours": "6 O at 1.95 to 2.25 Å", "Bader_charge_e": 1.98}]}, {"line": "Hf 4f", "atom": "Hf7", "which": "the Hf whose bonds the defect changes most, or one of several such, which is on or near a site of its own, 2.1 Å from the nearest part of the defect", "neighbours_in_r²SCAN": "1 F at 2.07 Å and 6 O at 2.09 to 2.23 Å", "Bader_charge_in_r²SCAN_e": 2.68, "against": "the line of Hf in the perfect crystal", "shift_eV": {"r²SCAN": 0.26, "HSE06": 0.28, "PBEsol": 0.24}, "agreement_between_methods": "The three methods agree on the sign. They span 0.04 eV, or 15% of their mean size.", "parts_in_r²SCAN_eV": {"initial_state": 0.22, "screening": 0.04}, "alignment_and_images_included_in_r²SCAN_eV": -0.07, "reference_sites_in_r²SCAN": [{"neighbours": "7 O at 2.04 to 2.25 Å", "Bader_charge_e": 2.67}]}], "structure_in_r²SCAN": {"shape": "One F lies on a 3-fold site of O, with 1 Hf at 2.07 Å, 1 Zr at 2.21 Å, 1 Ga at 2.42 Å and 3 O at 2.47 to 2.66 Å. One Ga lies on a 7-fold site of Hf, with 6 O at 1.91 to 2.44 Å and 1 F at 2.42 Å. Those two atoms are 2.42 Å apart. The site of O that holds F is of kind 3 of 4, which has 2 Hf at 2.04 to 2.13 Å and 1 Zr at 2.17 Å in the perfect crystal.", "largest_force_eV_per_Å": 0.04, "triplet_above_the_closed_shell_at_this_structure_and_k_point_eV": 4.61, "nearest_and_most_shifted_atoms": {"columns": "atom, x, y and z (Å from the defect's middle), Bader charge (e), and initial-state shift (eV; F 1s, Ga 2p, Hf 4f, O 1s and Zr 3d) from its own site in the perfect crystal, or for one of the defect's own atoms from its reference", "rows": ["F1 0.971 -0.566 -0.452 -0.80 -0.58", "Ga2 -0.971 0.566 0.452 +1.98 +0.29", "O3 -1.716 -0.983 -0.380 -1.31 +0.10", "O4 -2.217 1.551 1.539 -1.33 +0.09", "O5 -0.300 -0.427 2.028 -1.32 +0.06", "O6 0.078 1.711 -0.829 -1.33 +0.06", "Hf7 1.847 -2.244 0.386 +2.68 +0.22", "Zr8 1.451 0.615 -2.258 +2.68 +0.09", "O9 0.422 1.995 1.677 -1.32 -0.27", "O10 -2.585 1.701 -0.992 -1.30 -0.41", "O11 3.505 -1.116 -0.373 -1.33 +0.06", "O12 0.222 -3.080 -0.892 -1.35 +0.05", "O13 -0.303 -0.411 -2.950 -1.32 +0.02", "O14 2.772 1.554 -0.915 -1.35 +0.11", "O15 2.304 -1.110 -2.927 -1.32 +0.00", "O16 2.316 -1.124 2.111 -1.33 +0.02", "Hf17 -3.515 2.930 0.344 +2.66 -0.22", "Zr18 -3.818 0.583 -2.186 +2.68 -0.17", "O19 0.410 1.985 -3.444 -1.34 +0.13", "O20 3.053 -3.499 1.606 -1.34 +0.17", "O21 -0.338 4.638 -2.926 -1.33 -0.14"]}, "references": {"F_O(+1)": "One F lies on a 3-fold site of O, with 2 Hf at 2.14 to 2.28 Å, 1 Zr at 2.32 Å and 5 O at 2.49 to 2.74 Å. The site of O that holds F is of kind 3 of 4, which has 2 Hf at 2.04 to 2.13 Å and 1 Zr at 2.17 Å in the perfect crystal.", "Ga_Hf(-1)": "One Ga lies on a 7-fold site of Hf, with 6 O at 1.95 to 2.25 Å."}, "primitive_cell_Å": ["0.0000 5.0511 0.0000", "-0.0077 0.0000 5.0781", "5.2654 0.0000 -0.0080"], "supercell_matrix": [[-2, 1, -1], [1, -2, -1], [-1, -2, 1]], "nearest_image_Å": 12.5}, "run_times": ["r²SCAN relaxation in VASP, with core levels and a triplet's single point, 3 runs (144 atoms): 773 to 1,197 s each on 16 vCPUs (AMD EPYC).", "r²SCAN relaxation of the perfect cell in VASP, with core levels (144 atoms): 273 s on 16 vCPUs (Intel Xeon).", "r²SCAN single point in VASP, and its Bader charges in critic2, 4 runs (144 atoms): 282 to 451 s each on 16 vCPUs (AMD EPYC, Intel Xeon).", "r²SCAN single points without a core hole and with each, in VASP, from a semilocal warm-up, 5 runs (144 atoms): 335 to 1,463 s each on 16 vCPUs (AMD EPYC, Intel Xeon).", "HSE06 single point without a core hole, in VASP, from a semilocal warm-up, 4 runs (144 atoms): 1,394 to 1,897 s each on 16 vCPUs (AMD EPYC, Intel Xeon).", "HSE06 single point with a core hole, in VASP, from a semilocal warm-up, 10 runs (144 atoms): 1,368 to 2,110 s each on 16 vCPUs (AMD EPYC, Intel Xeon).", "PBEsol single points without a core hole and with each, in VASP, from a semilocal warm-up, 5 runs (144 atoms): 225 to 911 s each on 16 vCPUs (AMD EPYC).", "PBEsol single point without a core hole, in VASP, from a semilocal warm-up (144 atoms): 182 s on 16 vCPUs (AMD EPYC)."]}